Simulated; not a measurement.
{"formula": "K2BaPu2O7", "space_group": "I4/mmm", "property": "relaxed structure and formation energy", "method": {"name": "r²SCAN", "program": "dft", "known_error": "On compounds of Pa to Cm in our tests, with or without rVV10, it missed over 50 measured formation enthalpies by 0.07 to 0.08 eV per atom and 147 volumes by 2.2% on average."}, "notes": ["A learned potential took the relaxation's first steps, and DFT finished it. No distortion of lower symmetry was looked for, except any that an order of spins or orbitals brings, so the crystal may be unstable against one.", "The values with spin–orbit coupling rest on a further run, with no atom moved and the spins started along c. All the others leave it out. With Pa to Cm we haven't tested the coupling's effect on the formation energy against measurement, and it can differ much between functionals and between programs.", "The hull is built from a list of measured and predicted phases of these elements, in the same method. Most of those were relaxed by a learned potential and then loosely by DFT, which in a few left the potential's cell as it was.", "In our tests the cohesive energies of Th to Cm missed by up to 1 eV per atom.", "The density takes Pu's mass number as 244.", "A label such as O1 counts that element's sites, in the structure's order.", "The formation energy is relative to bcc K, bcc Ba, distorted δ-Pu (not its usual form, antiferromagnetic in r²SCAN, unlike the real metal) and O₂ molecules.", "Our list of phases has no other structure of this formula, so none was compared.", "A partly filled 5f shell has several states in r²SCAN, and a calculation can end in one that is up to 0.1 eV per atom above the lowest, with another gap and another ranking of the magnetic orders.", "The moments on plutonium are the spins alone, without the orbital moment, which opposes the spin and is usually as large or larger. The real moments on plutonium, and their order, may be quite different, or they may vanish.", "Plutonium has no stable isotope, so this crystal is radioactive.", "r²SCAN can choose the wrong magnetic order, or give one to a crystal that really has none."], "values": {"formation_energy_eV_per_atom": -2.831, "energy_above_hull_meV_per_atom": 11, "cohesive_energy_eV_per_atom": 5.34, "band_gap_eV": 0.52, "gap_is_direct": false, "least_direct_gap_eV": 0.76, "density_g_per_cm3": 6.57, "volume_Å3_per_atom": 17.18, "magnetic_order": "antiferromagnetic", "kind_of_order_is_decided_in_this_method": true, "net_moment_μB_per_formula_unit": 0.0, "formation_energy_with_spin_orbit_eV_per_atom": -2.885, "band_gap_with_spin_orbit_eV": 0.48, "dimensions_of_bonding": 3, "is_polar": false, "nearest_neighbours_Å": {"Pu–O": 1.95, "K–O": 2.65, "Ba–O": 2.94}, "neighbours": {"K": "9 O (1 at 2.65, 4 at 3.06 and 4 at 3.08 Å)", "Ba": "12 O (8 at 2.94 and 4 at 3.08 Å) [BaO₁₂ cuboctahedron]", "Pu": "6 O (1 at 1.95, 1 at 2.15 and 4 at 2.18 Å) [PuO₆ octahedron, uneven bonds, angles 85 to 95°]", "O1": "2 Pu at 2.15 Å (180° apart) and 4 Ba at 3.08 Å", "O2": "1 Pu at 1.95 Å and 5 K (1 at 2.65 and 4 at 3.08 Å)", "O3": "2 Pu at 2.18 Å (171° apart), 2 Ba at 2.94 Å and 2 K at 3.06 Å"}, "shortest_distances_of_other_pairs_Å": {"K–Pu": 3.66, "Ba–Pu": 3.76}, "lowest_mixture_of_other_formulas": [{"formula": "KBaPuO4", "space_group": "I4mm", "share_of_atoms": 0.583, "formation_energy_eV_per_atom": -2.866, "structure_is_from": "Alexandria"}, {"formula": "K2PuO4", "space_group": "I4/mmm", "share_of_atoms": 0.292, "formation_energy_eV_per_atom": -2.475, "structure_is_from": "the Materials Project"}, {"formula": "PuO2", "space_group": "Fm-3m", "share_of_atoms": 0.125, "formation_energy_eV_per_atom": -3.581, "structure_is_from": "the Materials Project"}], "energy_above_that_mixture_meV_per_atom": 11}, "structure": {"cell": {"a": 4.353, "c": 21.758}, "sites": [["K", "4e", 0, 0, 0.1899], ["Ba", "2a", 0, 0, 0], ["Pu", "4e", 0, 0, 0.4011], ["O", "2b", 0, 0, 0.5], ["O", "4e", 0, 0, 0.3117], ["O", "8g", 0, 0.5, 0.0907]], "relaxed_in": "r²SCAN", "before_relaxation": {"source": "a calculated one from the Alexandria database", "space_group": "I4/mmm", "cell": {"a": 4.353, "c": 22.175}, "sites": [["K", "4e", 0, 0, 0.1915], ["Ba", "2a", 0, 0, 0], ["Pu", "4e", 0, 0, 0.4019], ["O", "2b", 0, 0, 0.5], ["O", "4e", 0, 0, 0.313], ["O", "8g", 0, 0.5, 0.0901]]}}, "notes_on_the_results": {"notes": ["Through its 12 O, Ba shares faces with 4 Ba and 8 Pu, and corners with 4 Ba. Through its 6 O, Pu shares faces with 4 Ba, and corners with 5 Pu (Pu–O–Pu 171 to 180°). That count leaves out K.", "The relaxed crystal is itself among the listed phases, one from Alexandria.", "A distortion to a lower symmetry shifts atoms by up to 0.02 Å, which is averaged out in the structure that is given. Before that averaging, Pu has 6 O at 1.95 to 2.21 Å.", "The band gap is indirect, from Γ to the zone-boundary point k = (0.5, 0.5, 0). The least direct gap lies at the zone-boundary point k = (0.5, 0, 0.5). r²SCAN puts the filled 5f levels of plutonium too high and the empty ones too low, so the real gap may be much wider than r²SCAN's, as it was by 1.5 to 2 eV in our tests of three dioxides. Here k is in the reciprocal axes of the conventional cell."]}, "run_times": {"relaxation_and_ground_state": ["The learned potential PET-OMat, first guess at the structure, which DFT may not use (12 atoms): 10 s on 4 vCPUs (Intel Xeon).", "r²SCAN single point, 13 runs: from 15 s (12 atoms, 100 k-points, light settings) to 3.0 min (24 atoms, 50 k-points, spin-polarised, light settings) on 4 vCPUs (Intel Xeon), summing to 12 min.", "r²SCAN single point, 22 runs (spin-polarised): from 22 s (12 atoms, 64 k-points) to 5.0 min (24 atoms, 120 k-points) on 16 vCPUs, summing to 36 min.", "r²SCAN relaxation, 4 runs (spin-polarised): from 36 s (12 atoms, 243 k-points, 7 steps) to 2.3 min (24 atoms, 60 k-points, 6 steps) on 16 vCPUs, summing to 5.5 min.", "r²SCAN single point with band energies, 2 runs (12 atoms, 200 k-points, spin-polarised): 1.9 min (bands at 28 k-points) and 2.6 min (bands at 164 k-points) on 16 vCPUs (Intel Xeon).", "r²SCAN single point with band energies (12 atoms, 60 k-points, bands at 11 k-points, spin-polarised): 9.2 min on 4 vCPUs (Intel Xeon).", "r²SCAN+SOC single point with band energies (12 atoms, 60 k-points, bands at 11 k-points): 2.8 min on 16 vCPUs (Intel Xeon).", "Together these used 14 vCPU-hours."]}}